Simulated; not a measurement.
{"formula": "Ba2CrO5", "space_group": "C2/m", "property": "band gap under pressure", "method": {"name": "r²SCAN, from cells of slightly less and more volume with the shape and atoms relaxed, at 0 K", "program": "dft", "known_error": "In our tests of r²SCAN on nine mostly stiff crystals without moments, the gap's dE/d ln V was on average 1.0 eV from the measured one and its dE/dP 7 meV per GPa, though a soft crystal's error per GPa can be many times that."}, "notes": ["The remaining notes are on the crystal's structure and ground state.", "The gap in r²SCAN is typically 20 to 30% too narrow, by our tests."], "caution": "Some of these results are doubtful; see the notes after them.", "values": {"gap_slope_with_pressure_meV_per_GPa": -88.3, "gap_slope_with_log_volume_eV": 2.62, "least_direct_gap_slope_with_log_volume_eV": 1.85, "hydrostatic_bulk_modulus_GPa": 29.7}, "structure": {"cell": {"a": 14.453, "b": 5.946, "c": 7.532, "beta": 116.21}, "sites": [["Ba", "4i", 0.0142, 0, 0.2659], ["Ba", "4i", 0.3477, 0, 0.8836], ["Cr", "4i", 0.3315, 0, 0.3524], ["O", "4g", 0, 0.2473, 0], ["O", "4i", 0.2156, 0, 0.3413], ["O", "4i", 0.4156, 0, 0.5848], ["O", "8j", 0.1552, 0.2732, 0.7614]], "relaxed_in": "r²SCAN", "starting_structure": "a calculated one from the Open Quantum Materials Database"}, "ground_state": {"method": "r²SCAN", "program": "dft", "energy_above_hull_meV_per_atom": 8, "band_gap_eV": 1.33, "magnetic_order": "none"}, "notes_on_the_results": {"notes": ["With 2% less and more volume (steps of 0.02 in ln V), and the shape and atoms relaxed, the pressure changes by +0.63 and −0.56 GPa, which is a bulk modulus of 29.7 GPa. Each 1% of volume changes a by 0.20%, b by 0.15% and c by 0.44%, and the angles too.", "The r²SCAN gap changes by −50 meV when squeezed and by +54 meV when stretched, so dE/d ln V is 2.62 eV and dE/dP is −88.3 meV per GPa.", "The least direct gap changes by −34 meV when squeezed and by +40 meV when stretched, so its dE/d ln V is 1.85 eV and its dE/dP is −62.3 meV per GPa.", "In this method a strain lowers the structure's energy, so it is mechanically unstable, and these results are for it with its symmetry kept."]}, "run_times": {"this_property": ["r²SCAN relaxation in a fixed cell, 9 runs (16 atoms, 135 k-points): from 17 s (3 steps) to 29 s (6 steps) on 16 vCPUs (AMD EPYC), summing to 3.7 min.", "r²SCAN single point with band energies, 3 runs (16 atoms, 36 k-points): from 9 s (bands at 50 k-points) to 11 s (bands at 53 k-points) on 16 vCPUs (AMD EPYC), summing to 31 s.", "Together these used 68 vCPU-minutes."]}}